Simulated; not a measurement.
{"formula": "Hf5O2", "space_group": "C2/c", "property": "relaxed structure and formation energy", "method": {"name": "r²SCAN", "program": "dft", "known_error": "On compounds other than oxides and halides in our tests, it missed measured formation enthalpies by 0.06 eV per atom and volumes by 1.6% on average. Its competing phases and elements may have used any of our builds. Put on one zero, their energies agreed within 0.13 meV per atom in nine of ten, but about one magnetic run in fifty ended in another state."}, "notes": ["A learned potential took the relaxation's first steps, and DFT finished it. No distortion of lower symmetry was looked for, except any that an order of spins or orbitals brings, so the crystal may be unstable against one.", "The values with spin–orbit coupling rest on a further run, with no atom moved. All the others leave it out.", "The hull is built from a list of measured and predicted phases of these elements, in the same method. Most of those were relaxed by a learned potential and then loosely by DFT, which in a few left the potential's cell as it was.", "In our tests the cohesive energies of 22 transition metals missed by 0.4 eV per atom on average, and a compound carries its elements' errors in proportion.", "The states at the Fermi level are averaged over about 0.1 eV.", "A label such as Hf1 counts that element's sites, in the structure's order.", "The formation energy is relative to hcp Hf and O₂ molecules.", "Our list of phases has no other structure of this formula, so none was compared."], "values": {"formation_energy_eV_per_atom": -1.641, "energy_above_hull_meV_per_atom": 24, "cohesive_energy_eV_per_atom": 7.0, "band_gap_eV": 0.0, "states_at_fermi_level_per_eV_per_atom": 0.26, "unenhanced_sommerfeld_coefficient_mJ_per_K2_per_mol_of_atoms": 0.61, "density_g_per_cm3": 13.42, "volume_Å3_per_atom": 16.34, "magnetic_order": "none", "formation_energy_with_spin_orbit_eV_per_atom": -1.639, "band_gap_with_spin_orbit_eV": 0.0, "states_at_fermi_level_with_spin_orbit_per_eV_per_atom": 0.26, "dimensions_of_bonding": 3, "is_polar": false, "nearest_neighbours_Å": {"Hf–O": 2.23}, "neighbours": {"Hf1": "2 O at 2.24 Å (134° apart) and 12 Hf at 3.15 to 3.28 Å", "Hf2": "2 O at 2.26 and 2.28 Å (132° apart) and 12 Hf at 3.12 to 3.28 Å", "Hf3": "3 O (1 at 2.23 and 2 at 2.25 Å) and 12 Hf at 3.12 to 3.23 Å", "O": "6 Hf at 2.23 to 2.28 Å [OHf₆ octahedron]"}, "lowest_mixture_of_other_formulas": [{"formula": "Hf6O", "space_group": "P-31c", "share_of_atoms": 0.727, "formation_energy_eV_per_atom": -0.865, "structure_is_by_analogy": true}, {"formula": "HfO2", "space_group": "P2_1/c", "share_of_atoms": 0.273, "formation_energy_eV_per_atom": -3.802, "structure_is_from": "the Materials Project"}], "energy_above_that_mixture_meV_per_atom": 24}, "structure": {"cell": {"a": 14.016, "b": 5.618, "c": 6.007, "beta": 104.7}, "sites": [["Hf", "4e", 0, 0.0914, 0.25], ["Hf", "8f", 0.102, 0.4164, 0.9499], ["Hf", "8f", 0.1993, 0.0847, 0.6543], ["O", "8f", 0.1514, 0.2465, 0.3008]], "relaxed_in": "r²SCAN", "before_relaxation": {"source": "a calculated one from the Alexandria database", "space_group": "C2/c", "cell": {"a": 14.076, "b": 5.627, "c": 6.036, "beta": 104.77}, "sites": [["Hf", "4e", 0, 0.0907, 0.25], ["Hf", "8f", 0.1018, 0.4165, 0.9496], ["Hf", "8f", 0.1994, 0.0846, 0.6539], ["O", "8f", 0.1511, 0.2466, 0.3004]]}}, "notes_on_the_results": {"notes": ["Through their 2 O, Hf1 and Hf2 each share corners with 10 Hf (Hf–O–Hf 88 to 180°). Through its 3 O, Hf3 shares an edge with 1 Hf, and corners with 13 Hf (Hf–O–Hf 88 to 180°).", "The relaxed crystal is itself among the listed phases, one from Alexandria.", "No lower state came from starting with parallel spins.", "It has no gap, as the valence and conduction bands overlap, by at least 0.59 eV.", "With spin–orbit coupling it has no gap, as the valence and conduction bands overlap by at least 0.53 eV. Without it there is none, as they overlap by at least 0.59 eV. The two overlaps come from different k-points, so a change in them needn't all be the coupling's."]}, "run_times": {"relaxation_and_ground_state": ["The learned potential PET-MAD, first guess at the structure, which DFT may not use (14 atoms): 8 s on 4 vCPUs (AMD EPYC).", "r²SCAN single point, 5 runs (14 atoms): from 20 s (48 k-points, spin-polarised) to 97 s (420 k-points) on 4 vCPUs, summing to 3.8 min.", "r²SCAN relaxation (14 atoms, 200 k-points, 5 steps): 40 s on 4 vCPUs (AMD EPYC 9R45).", "r²SCAN single point with band energies, 2 runs (14 atoms, 243 k-points): 18 s (bands at 15 k-points) and 36 s (bands at 268 k-points) on 16 vCPUs (AMD EPYC).", "r²SCAN single point with band energies (14 atoms, 243 k-points, bands at 23 k-points): 62 s on 4 vCPUs (Intel Xeon Platinum 8488C).", "r²SCAN single point with density of states (14 atoms, 100 k-points, 800-point k-mesh for the density of states): 34 s on 4 vCPUs (AMD EPYC 9R45).", "r²SCAN+SOC single point with density of states (14 atoms, 100 k-points, 800-point k-mesh for the density of states): 2.9 min on 16 vCPUs (AMD EPYC).", "r²SCAN+SOC single point with band energies (14 atoms, 100 k-points, bands at 14 k-points): 35 s on 16 vCPUs (AMD EPYC).", "Together these used 95 vCPU-minutes."]}}